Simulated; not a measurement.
{"material": "W(110) on SiO₂(111) (α-cristobalite structure)", "family": "metal films on oxides and halides", "design": {"metal": "W(110)", "substrate": "cristobalite-SiO2(111)"}, "interface": "W(110) on SiO₂(111) (α-cristobalite structure)", "metal_structure": "bcc", "model": "A clean film on a clean face, at 0 K. It is strained to a common cell with at least six of its atoms to a layer, and never to a smaller one or a multiple of that, even where the two lattices match, so it usually meets the face at many different sites. The work of adhesion is the work to part them, or twice the metal's surface energy if that is less. The contact angle follows from it by the Young–Dupré equation.", "method": "r²SCAN+rVV10 with PAW, in the DFT code. The learned potential PET-MAD searched for the face's reconstruction and the film's placing, and DFT relaxed the lowest that it found, with the ceramic's lower half held and the film's outer layers rigid. There is no dipole correction. The film was laid on two reconstructions. The first is from a search of the face's smallest cell, and the second is the lowest that fits this cell from further searches, of larger cells too. The work is counted from the more stable interface, which is the first, to the lower of the two bare slabs and of the two free films. The structures, the distances and the work before the sides relax are that interface's. Each material's crystal, the ceramic's surface energy and the metal's were calculated once beforehand, and aren't among this design's timed runs. The crystals are from the DFT code, and a surface energy whose method isn't given above is from the DFT code.", "check_against_measurements": {"summary": "The work of adhesion was compared with published wetting, mostly read at second hand (Harding 1970, Ogino 1973, Li 1992, Gladkikh 2015, and others). Nearly all is of liquid drops, whose works were divided by 0.78, the median ratio of the liquids' measured tensions to the calculated surface energies. On 46 pairs, changes were 0.73 J/m² off, against 0.84 for predicting none, but changes of substrate alone were no better than predicting none, and Fe, Co and Ni on silica came out about 1 J/m² too low. So the least change is supported only for a change of metal. A single contact angle, fitted to all pairs, does better, at 0.60. Pairs that reacted in the laboratory were left out, though some are allowed here, such as Ti on MgO. The angle was not scored, and the height and the barrier are unchecked. Three pairs that were found later, on Y₂O₃ and BaTiO₃, were missed by 0.4 to 0.6 J/m², and leave those figures nearly as they are. Only 16 of the listed crystals were compared, so the rest are unchecked, as are films of Sb, Bi and compounds.", "properties": {"work of adhesion": {"bar": "missed, with an error in a change of 0.73 J/m² where at most 0.45 was allowed, and 73% of signs right where 80% were needed", "least_change_taken_as_resolved": "0.8 J/m²"}}, "failed": {"a work of adhesion's change between two substrates": "an error in a change of 0.68 J/m², against a bar of 0.45 and 0.60 for predicting no change"}}, "caution": "Some of these results are doubtful; see the notes after them.", "work_of_adhesion_J_per_m2": 0.54, "work_to_part_J_per_m2": 0.54, "work_to_part_before_sides_relax_J_per_m2": 2.65, "work_to_part_by_PET_MAD_J_per_m2": null, "given_back_as_sides_relax_J_per_m2": null, "contact_angle_degrees": 149, "metal_surface_energy_J_per_m2": 3.91, "ceramic_surface_energy_mean_of_both_faces_J_per_m2": null, "first_layer_above_highest_ceramic_atom_angstrom": 1.4, "first_layer_to_nearest_ceramic_atom": {"W–Si": {"least_angstrom": 2.45, "mean_angstrom": 3.28, "film_atoms": 15, "film_atoms_near_the_least": 5, "near_means_within_angstrom": 0.35}, "W–O": {"least_angstrom": 2.14, "mean_angstrom": 2.85, "film_atoms": 15, "film_atoms_near_the_least": 8, "near_means_within_angstrom": 0.35}}, "in_the_top_angstrom_of_a_cell_of_the_bare_face": "3 O and 1 Si, for the reconstruction under the film", "area_angstrom2": 105.0, "film_principal_strains": [0.0303, -0.0383], "angle_as_laid_between_film_shortest_in_plane_bond_and_face_shortest_repeat_degrees": 47.6, "k_mesh": [3, 2, 1], "electron_barrier_with_HSE06_edges_eV": 4.06, "ceramic_HSE06_gap_on_its_mesh_eV": 7.63, "barrier_range_over_the_middle_atoms_eV": 0.66, "barrier_definition": "The bulk's HSE06 conduction edge, lined up on the electrostatic potential at the slab's middle atoms, less the slab's r²SCAN+rVV10 Fermi level. The range is the span of those atoms' line-ups. That span is between single sites of a thin, relaxed slab, and isn't the mean's error. In 173 test designs the innermost atoms alone moved the mean by at most about 0.25 eV.", "crystals": ["SiO₂ is indexed in P41212, with a = 4.897 Å, c = 6.746 Å, as DFT relaxed it. It started from the Crystallography Open Database's entry 9009686, which PET-MAD relaxed first."], "structure_relaxed_by_PET_MAD": {"cell_angstrom": [[3.463, 7.583, 0.0], [-10.388, 7.583, 0.0], [0.0, 0.0, 31.531]], "elements": ["Si", "Si", "O", "O", "O", "O", "O", "O", "Si", "Si", "O", "O", "O", "O", "O", "O", "Si", "Si", "O", "O", "Si", "Si", "O", "O", "Si", "Si", "O", "O", "O", "O", "O", "O", "Si", "Si", "O", "O", "O", "O", "O", "O", "Si", "Si", "O", "O", "Si", "Si", "O", "O", "Si", "Si", "O", "O", "O", "O", "O", "O", "Si", "Si", "O", "O", "O", "O", "O", "O", "Si", "Si", "O", "O", "Si", "Si", "O", "O", "Si", "Si", "O", "O", "O", "O", "O", "O", "Si", "Si", "O", "O", "O", "O", "O", "O", "Si", "Si", "O", "O", "Si", "Si", "O", "O", "W", "W", "W", "W", "W", "W", "W", "W", "W", "W", "W", "W", "W", "W", "W", "W", "W", "W", "W", "W", "W", "W", "W", "W", "W", "W", "W", "W", "W", "W", "W", "W", "W", "W", "W", "W", "W", "W", "W", "W", "W", "W", "W", "W", "W", "W", "W", "W", "W", "W", "W", "W", "W", "W", "W", "W", "W", "W", "W", "W"], "positions_angstrom": [[-5.518, 10.136, 6.587], [-2.056, 2.553, 6.587], [-5.874, 11.367, 5.529], [-2.411, 3.784, 5.529], [-0.776, 6.009, 5.5], [-7.701, 6.009, 5.5], [-4.474, 8.885, 6.311], [-1.011, 1.303, 6.311], [-5.589, 12.96, 5.773], [-2.127, 5.378, 5.773], [-6.952, 9.458, 6.882], [-0.026, 9.458, 6.882], [-1.386, 3.483, 7.754], [-4.848, 11.066, 7.754], [-6.877, 13.843, 6.253], [-3.414, 6.26, 6.253], [3.191, 7.64, 7.12], [-3.734, 7.64, 7.12], [1.288, 3.142, 7.768], [-2.175, 10.724, 7.768], [-8.193, 9.394, 7.914], [-1.268, 9.394, 7.914], [-9.209, 8.147, 7.672], [-2.284, 8.147, 7.672], [0.019, 3.789, 8.517], [-3.444, 11.372, 8.517], [0.3, 5.366, 8.651], [-6.625, 5.366, 8.651], [2.214, 7.22, 8.347], [-4.711, 7.22, 8.347], [-7.479, 9.394, 9.36], [-0.554, 9.394, 9.36], [1.39, 6.3, 9.413], [-5.535, 6.3, 9.413], [-0.203, 3.077, 9.958], [-3.666, 10.66, 9.958], [2.387, 5.367, 10.265], [-4.538, 5.367, 10.265], [0.516, 7.231, 10.412], [-6.409, 7.231, 10.412], [-6.932, 8.723, 10.718], [-0.007, 8.723, 10.718], [-5.673, 12.137, 10.861], [-2.21, 4.555, 10.861], [-1.303, 3.244, 11.119], [-4.766, 10.826, 11.119], [-5.673, 9.515, 11.377], [-2.21, 1.932, 11.377], [-6.925, 12.921, 11.508], [-3.463, 5.339, 11.508], [-2.881, 6.768, 11.92], [-6.4, 14.402, 11.846], [-8.097, 8.731, 11.82], [-1.22, 8.779, 11.745], [-0.427, 3.486, 12.468], [-3.959, 10.954, 12.54], [-8.975, 7.783, 12.781], [-1.927, 7.753, 12.756], [-7.561, 12.314, 12.874], [-4.355, 4.739, 12.718], [-0.775, 7.0, 13.581], [-8.013, 6.979, 13.786], [0.368, 1.141, 13.568], [-2.933, 8.644, 13.626], [0.002, 2.688, 13.786], [-3.453, 10.142, 13.836], [1.316, 6.042, 14.739], [-5.872, 6.042, 14.669], [2.165, 4.741, 14.369], [-4.94, 4.814, 14.236], [1.256, 3.4, 14.508], [-2.281, 11.01, 14.538], [-0.174, 6.803, 15.093], [-7.335, 6.74, 15.257], [-6.428, 8.031, 15.982], [0.705, 8.187, 15.662], [-1.321, 2.65, 14.736], [-4.729, 9.846, 14.826], [-6.985, 12.111, 15.444], [-3.535, 4.841, 15.065], [-5.191, 9.036, 16.136], [-1.88, 1.856, 16.014], [-0.856, 5.272, 15.611], [-4.414, 12.814, 15.926], [-3.947, 8.235, 16.941], [-0.649, 1.369, 17.004], [-5.569, 10.432, 17.057], [-2.47, 3.243, 16.846], [-5.741, 12.06, 16.436], [-2.307, 4.751, 16.062], [-8.817, 7.528, 16.076], [-1.54, 7.651, 15.861], [-2.419, 7.549, 17.155], [-5.949, 16.034, 17.216], [-2.719, 5.837, 17.268], [-6.119, 12.748, 17.921], [-3.337, 15.008, 19.385], [-4.453, 12.459, 19.36], [-2.213, 17.495, 19.295], [-5.171, 17.024, 19.348], [-6.336, 14.464, 19.36], [-4.061, 19.521, 19.334], [-7.015, 19.053, 19.404], [-8.129, 16.42, 19.262], [-9.375, 13.97, 19.4], [-8.923, 21.034, 19.281], [-10.001, 18.412, 19.194], [-11.229, 15.963, 19.281], [-10.826, 23.148, 19.342], [-11.913, 20.524, 19.424], [-13.016, 18.045, 19.401], [-1.851, 15.26, 21.559], [-2.984, 12.718, 21.576], [-4.152, 10.189, 21.547], [-3.682, 17.277, 21.577], [-4.843, 14.741, 21.548], [-6.0, 12.188, 21.53], [-5.556, 19.267, 21.57], [-6.708, 16.739, 21.55], [-7.845, 14.221, 21.544], [-7.383, 21.314, 21.559], [-8.561, 18.759, 21.5], [-9.697, 16.252, 21.529], [-9.232, 23.305, 21.53], [-10.373, 20.79, 21.53], [-11.53, 18.245, 21.528], [-3.349, 14.985, 23.795], [-4.504, 12.457, 23.795], [-2.195, 17.512, 23.795], [-5.196, 17.007, 23.795], [-6.35, 14.479, 23.795], [-4.042, 19.534, 23.795], [-7.043, 19.029, 23.795], [-8.197, 16.501, 23.795], [-9.351, 13.974, 23.795], [-8.89, 21.051, 23.795], [-10.044, 18.523, 23.795], [-11.198, 15.996, 23.795], [-10.736, 23.073, 23.795], [-11.891, 20.545, 23.795], [-13.045, 18.018, 23.795], [-1.849, 15.237, 26.031], [-3.003, 12.71, 26.031], [-4.157, 10.182, 26.031], [-3.696, 17.259, 26.031], [-4.85, 14.732, 26.031], [-6.004, 12.204, 26.031], [-5.542, 19.281, 26.031], [-6.697, 16.754, 26.031], [-7.851, 14.226, 26.031], [-7.389, 21.303, 26.031], [-8.543, 18.776, 26.031], [-9.698, 16.248, 26.031], [-9.236, 23.326, 26.031], [-10.39, 20.798, 26.031], [-11.544, 18.27, 26.031]]}, "structure_relaxed_by_DFT": {"cell_angstrom": [[3.463, 7.583, 0.0], [-10.388, 7.583, 0.0], [0.0, 0.0, 31.531]], "elements": ["Si", "Si", "O", "O", "O", "O", "O", "O", "Si", "Si", "O", "O", "O", "O", "O", "O", "Si", "Si", "O", "O", "Si", "Si", "O", "O", "Si", "Si", "O", "O", "O", "O", "O", "O", "Si", "Si", "O", "O", "O", "O", "O", "O", "Si", "Si", "O", "O", "Si", "Si", "O", "O", "Si", "Si", "O", "O", "O", "O", "O", "O", "Si", "Si", "O", "O", "O", "O", "O", "O", "Si", "Si", "O", "O", "Si", "Si", "O", "O", "Si", "Si", "O", "O", "O", "O", "O", "O", "Si", "Si", "O", "O", "O", "O", "O", "O", "Si", "Si", "O", "O", "Si", "Si", "O", "O", "W", "W", "W", "W", "W", "W", "W", "W", "W", "W", "W", "W", "W", "W", "W", "W", "W", "W", "W", "W", "W", "W", "W", "W", "W", "W", "W", "W", "W", "W", "W", "W", "W", "W", "W", "W", "W", "W", "W", "W", "W", "W", "W", "W", "W", "W", "W", "W", "W", "W", "W", "W", "W", "W", "W", "W", "W", "W", "W", "W"], "positions_angstrom": [[-5.518, 10.136, 6.587], [-2.056, 2.553, 6.587], [-5.874, 11.367, 5.529], [-2.411, 3.784, 5.529], [-0.776, 6.009, 5.5], [-7.701, 6.009, 5.5], [-4.474, 8.885, 6.311], [-1.011, 1.303, 6.311], [-5.589, 12.96, 5.773], [-2.127, 5.378, 5.773], [-6.952, 9.458, 6.882], [-0.026, 9.458, 6.882], [-1.386, 3.483, 7.754], [-4.848, 11.066, 7.754], [-6.877, 13.843, 6.253], [-3.414, 6.26, 6.253], [3.191, 7.64, 7.12], [-3.734, 7.64, 7.12], [1.288, 3.142, 7.768], [-2.175, 10.724, 7.768], [-8.193, 9.394, 7.914], [-1.268, 9.394, 7.914], [-9.209, 8.147, 7.672], [-2.284, 8.147, 7.672], [0.019, 3.789, 8.517], [-3.444, 11.372, 8.517], [0.3, 5.366, 8.651], [-6.625, 5.366, 8.651], [2.214, 7.22, 8.347], [-4.711, 7.22, 8.347], [-7.479, 9.394, 9.36], [-0.554, 9.394, 9.36], [1.39, 6.3, 9.413], [-5.535, 6.3, 9.413], [-0.203, 3.077, 9.958], [-3.666, 10.66, 9.958], [2.387, 5.367, 10.265], [-4.538, 5.367, 10.265], [0.516, 7.231, 10.412], [-6.409, 7.231, 10.412], [-6.932, 8.723, 10.718], [-0.007, 8.723, 10.718], [-5.673, 12.137, 10.861], [-2.21, 4.555, 10.861], [-1.303, 3.244, 11.119], [-4.766, 10.826, 11.119], [-5.673, 9.515, 11.377], [-2.21, 1.932, 11.377], [-6.925, 12.921, 11.508], [-3.463, 5.339, 11.508], [-2.898, 6.779, 11.898], [-6.409, 14.408, 11.827], [-8.101, 8.734, 11.814], [-1.222, 8.781, 11.742], [-0.412, 3.494, 12.452], [-3.945, 10.965, 12.527], [-8.981, 7.781, 12.771], [-1.938, 7.752, 12.745], [-7.564, 12.307, 12.865], [-4.351, 4.728, 12.71], [-0.797, 6.977, 13.56], [-8.024, 6.961, 13.762], [0.364, 1.142, 13.555], [-2.941, 8.644, 13.616], [0.001, 2.689, 13.774], [-3.451, 10.146, 13.826], [1.3, 6.042, 14.719], [-5.885, 6.04, 14.646], [2.154, 4.742, 14.361], [-4.947, 4.814, 14.227], [1.257, 3.394, 14.501], [-2.275, 11.003, 14.534], [-0.194, 6.8, 15.078], [-7.353, 6.736, 15.244], [-6.43, 8.028, 15.956], [0.687, 8.195, 15.624], [-1.333, 2.659, 14.7], [-4.736, 9.861, 14.798], [-6.997, 12.134, 15.433], [-3.546, 4.862, 15.054], [-5.197, 9.039, 16.103], [-1.894, 1.862, 15.977], [-0.864, 5.265, 15.608], [-4.416, 12.812, 15.927], [-3.942, 8.253, 16.89], [-0.65, 1.37, 16.94], [-5.585, 10.436, 17.007], [-2.484, 3.24, 16.802], [-5.747, 12.054, 16.411], [-2.32, 4.752, 16.052], [-8.828, 7.525, 16.044], [-1.554, 7.639, 15.842], [-2.424, 7.544, 17.146], [-5.941, 16.075, 17.171], [-2.741, 5.84, 17.25], [-6.129, 12.758, 17.902], [-3.338, 14.989, 19.347], [-4.453, 12.452, 19.325], [-2.208, 17.506, 19.278], [-5.176, 17.01, 19.304], [-6.327, 14.464, 19.31], [-4.062, 19.519, 19.301], [-7.013, 19.02, 19.356], [-8.136, 16.428, 19.235], [-9.367, 13.95, 19.345], [-8.915, 21.013, 19.266], [-10.005, 18.426, 19.194], [-11.211, 15.968, 19.256], [-10.819, 23.162, 19.309], [-11.898, 20.524, 19.383], [-13.016, 18.047, 19.333], [-1.854, 15.26, 21.502], [-2.979, 12.703, 21.508], [-4.14, 10.187, 21.485], [-3.686, 17.272, 21.521], [-4.835, 14.723, 21.489], [-6.0, 12.193, 21.48], [-5.553, 19.256, 21.506], [-6.703, 16.728, 21.496], [-7.846, 14.214, 21.485], [-7.377, 21.299, 21.492], [-8.55, 18.758, 21.456], [-9.691, 16.245, 21.466], [-9.23, 23.309, 21.469], [-10.377, 20.783, 21.477], [-11.53, 18.241, 21.473], [-3.345, 14.977, 23.738], [-4.499, 12.45, 23.738], [-2.191, 17.505, 23.738], [-5.192, 16.999, 23.738], [-6.346, 14.472, 23.738], [-4.037, 19.527, 23.738], [-7.038, 19.021, 23.738], [-8.192, 16.494, 23.738], [-9.347, 13.966, 23.738], [-8.885, 21.043, 23.738], [-10.039, 18.516, 23.738], [-11.194, 15.988, 23.738], [-10.732, 23.065, 23.738], [-11.886, 20.538, 23.738], [-13.04, 18.01, 23.738], [-1.844, 15.23, 25.974], [-2.998, 12.702, 25.974], [-4.153, 10.175, 25.974], [-3.691, 17.252, 25.974], [-4.845, 14.724, 25.974], [-6.0, 12.197, 25.974], [-5.538, 19.274, 25.974], [-6.692, 16.746, 25.974], [-7.846, 14.219, 25.974], [-7.384, 21.296, 25.974], [-8.539, 18.768, 25.974], [-9.693, 16.241, 25.974], [-9.231, 23.318, 25.974], [-10.386, 20.79, 25.974], [-11.54, 18.263, 25.974]]}, "notes_on_the_results": {"warnings": ["The ceramic's top, from which the height is taken, is at its highest O, and 0.59 Å above the bare face's. Of the atoms in its outer 1 Å, 1 of 6 O has risen by 0.59 Å, 3 of 3 Si have risen by 0.11 to 0.45 Å and 1 of 6 O has sunk by 0.12 Å. The rest have kept their heights within 0.1 Å.", "The film lies on a reconstruction that, when bare, is 0.61 J/m² above the other. The work to part assumes that the face has time to rebuild as it's bared, and would be 1.16 J/m² if it hadn't. A film that is laid cold may stay on the lower reconstruction, where it takes 0.23 J/m² to part.", "The face's reconstructions come from short searches, so the film or the bare face may prefer yet another."], "why_null": "work_to_part_by_PET_MAD_J_per_m2 and given_back_as_sides_relax_J_per_m2 weren't calculated for the slabs that give the work to part. Values of ceramic_surface_energy_mean_of_both_faces_J_per_m2 that aren't known to be sound are left out."}, "run_times": ["search of a film's placings with PET-MAD (156 atoms): 163 s on 16 vCPUs (Intel Xeon).", "r²SCAN+rVV10 relaxation of a slab, 6 runs (60 to 156 atoms): 40 to 735 s each on 16 vCPUs (AMD EPYC, Intel Xeon).", "r²SCAN+rVV10 single point of a bare slab, 2 runs (96 atoms): 43 to 65 s each on 16 vCPUs (Intel Xeon).", "r²SCAN+rVV10 single point of a bare film in the DFT code, 2 runs (60 atoms): 40 to 43 s each on 16 vCPUs (AMD EPYC).", "r²SCAN+rVV10 single point of a joined cell, 2 runs (156 atoms): 154 to 328 s each on 16 vCPUs (Intel Xeon).", "r²SCAN+rVV10 single point of a crystal (12 atoms): 40 s on 16 vCPUs (Intel Xeon).", "HSE06 single point of a crystal (12 atoms): 16 s on 16 vCPUs (Intel Xeon).", "search of a film's placings with PET-MAD (156 atoms): 105 s on 16 vCPUs (AMD EPYC).", "r²SCAN+rVV10 relaxation of a joined cell (156 atoms): 629 s on 16 vCPUs (Intel Xeon).", "r²SCAN+rVV10 relaxation of a bare slab, 2 runs (96 atoms): 98 to 112 s each on 16 vCPUs (Intel Xeon).", "r²SCAN+rVV10 relaxation of a bare film in the DFT code, 2 runs (60 atoms): 161 to 267 s each on 16 vCPUs (Intel Xeon)."]}